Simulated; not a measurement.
{"formula": "Ba2CoWO6", "space_group": "Fm-3m", "property": "the electronic and static permittivities, Born charges and optical vibrations at Γ", "method": {"name": "the dielectric response, starting from the crystal as relaxed in BLYP", "program": "our DFT code", "in_general": "Perturbation theory gives the electronic permittivity and, except in most magnets, the Born charges. Where it can't take the ground state's functional, another stands in. Harmonic vibrations give the ions' part. Against measurements, r²SCAN's electronic permittivity was typically 5% off (HSE06's 2%), at worst 31% high or 66% low, and the top frequency 3%. Across 120 crystals, r²SCAN's static permittivity was typically 4% off below 20, and 21% above. Our DFT code gives the electrons' response and force constants. A repeat uses VASP. Our own scripts take slopes where runs give only forces or Berry phases, impose symmetry and sum rules, find the modes, and apply Gonze and Lee's formulas."}, "structure": {"cell": {"a": 8.268}, "sites": [["Ba", "8c", 0.25, 0.25, 0.25], ["Co", "4a", 0, 0, 0], ["W", "4b", 0.5, 0.5, 0.5], ["O", "24e", 0.2628, 0, 0]], "relaxed_in": "BLYP", "starting_structure": "a measured one from the Crystallography Open Database"}, "values": {"electronic_permittivity": null, "static_permittivity": null, "refractive_index": null, "birefringence": null, "lowest_optical_vibration_at_Γ_in_cm⁻¹": null, "highest_vibration_at_Γ_without_the_longitudinal_shift_in_cm⁻¹": null, "highest_vibration_at_Γ_with_the_longitudinal_shift_in_cm⁻¹": null}, "notes_on_the_results": {"notes": ["Permittivity: no result. This run in BLYP, on its own k-mesh, didn't regain the gap that the ground state's run has."]}, "run_times": {"this_calculation": ["Our DFT code, BLYP DFPT Γ-point phonons, permittivity and Born charges with their ground state, stopped by an error (20 atoms, 196 k-points, spin-polarised): 2.5 min on 16 vCPUs (Intel Xeon)."]}}